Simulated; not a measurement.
{"formula": "YIr", "space_group": "Pm-3m", "property": "electron–phonon coupling and superconductivity", "method": {"name": "An attempt at harmonic phonons and their coupling to the electrons by linear response in r²SCAN, without spin–orbit coupling, and then at the isotropic Eliashberg equations, with an assumed μ* of 0.13, the conventional value (arXiv:cond-mat/9604124), which we take at the phonons' root mean square energy", "program": "dft", "known_error": "In our tests on 39 superconductors it gave 0.3 to 5.5 times the measured transition temperature, and typically 1.3 times, on 20 its λ was typically 1.5 times the value inferred from experiment, and a few metals that hardly superconduct, or don't, got transitions of up to 12 K."}, "notes": ["The DFT code relaxed the crystal again in r²SCAN, where its volume is the same. Linear response gave its harmonic phonons and their coupling to the electrons, on a mesh that stands for a supercell 14 Å wide. The electrons' smearing of 0.4 eV, with which the phonons were calculated, can hide a weak charge-density wave. For the sums over the Fermi surface, the phonons and their coupling were interpolated onto a much denser mesh.", "Spin–orbit coupling is left out, which may matter with Ir."], "caution": "Some of these results are doubtful; see the notes after them.", "structure": {"cell": {"a": 3.417}, "sites": [["Y", "1a", 0, 0, 0], ["Ir", "1b", 0.5, 0.5, 0.5]], "relaxed_in": "r²SCAN", "starting_structure": "a measured one from the Crystallography Open Database"}, "values": {"electron_phonon_coupling_lambda": null, "superconducting_temperature_K": null}, "ground_state": {"method": "r²SCAN", "program": "dft", "energy_above_hull_meV_per_atom": 0, "magnetic_order": "antiferromagnetic", "kind_of_order_is_decided_in_this_method": false}, "notes_on_the_results": {"notes": ["No value is given. The ground state has moments, which a run in PBEsol didn't keep, and this calculation is of the crystal without them.", "The run's numbers follow all the same. They may be far off.", "Coupling: λ = 0.09, with 0.51 states per eV per atom at r²SCAN's Fermi level. The density of states is averaged over much less than 0.1 eV, and a mean over that range differs from it. The phonons that couple have a logarithmic mean of 9.8 meV and a root mean square of 16.3 meV, so λ⟨ω²⟩ = 25 meV². That product goes inversely as the mass of the atoms that move, so it weighs light atoms most, and compares the strength of scattering only between crystals of like masses. The highest phonon is 27.9 meV.", "Phonons under 11.5 meV give half of λ. By wavevector, the 10% of the zone that couples most strongly gives half. The three lowest of the 6 branches give 60%. By the atoms that move, Y gives 0.04 and Ir gives 0.05.", "Transition: the isotropic Eliashberg equations give none down to 0.1 K with an assumed repulsion of μ* = 0.13, or even 0.10.", "The coupling makes the electrons 1 + λ = 1.09 times as heavy, and with that their heat capacity over the temperature is γ = 2.64 mJ/(mol K²) per formula unit. The bands alone give a plasma energy of E = 3.5 eV and a Fermi speed of v = 0.43 × 10⁶ m/s, in the mean over directions. With no isotropic transition, no gap, penetration depth or coherence length is given.", "With an eighth of the points on the mesh for the Fermi surface, λ comes out 31% higher. That is usually mostly the coarser mesh's own error, and no error bar. The density of states on the mesh for the Fermi surface is 4% above the converged one, so λ is probably about as much too high. The figure that is given for the states at the Fermi level is the converged one, and not the mesh's. There were 3 runs, in which the phonons' mesh, the k-points and the Fermi surface's mesh stood for supercells of the following widths. At 14, 43 and 116 Å, the Fermi surface wasn't well resolved, and λ was 0.11. At 14, 43 and 155 Å, the Fermi surface wasn't well resolved, and λ was 0.098. The run at 14, 43 and 203 Å gave this result. The phonons' own mesh wasn't refined. At q = (0.5, 0, 0) and q = (0.5, 0.5, 0) in the reciprocal axes of the cell that is given, where a distortion would double the primitive cell, the phonons are merely interpolated, so an instability there could be missed.", "The remaining notes are on the crystal's structure and ground state.", "The magnetic order is undecided, since the lowest states are too close to rank with confidence. DFT often gives a metal weak moments that the real one lacks, so this one's may not be real.", "In its magnetic order, a distortion strains the crystal by up to 0.9%, which is averaged out in the structure that is given."]}, "run_times": {"this_property": ["r²SCAN single point (2 atoms, 256 k-points): 5 s on 4 vCPUs (AMD EPYC).", "r²SCAN relaxation, 2 runs (2 atoms): 7 s (2,916 k-points, 4 steps) and 8 s (5,324 k-points, 2 steps) on 4 vCPUs (AMD EPYC).", "r²SCAN DFPT electron–phonon coupling with its ground state, Boltzmann resistivity and Eliashberg equations, 3 runs (2 atoms, 1,458 k-points, 54-point q-mesh): from 5.5 min (27,648-point fine k- and q-mesh) to 13 min (148,176-point fine k- and q-mesh) on 16 vCPUs (AMD EPYC), summing to 26 min.", "Together these used 6.9 vCPU-hours."]}}